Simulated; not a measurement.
{"formula": "LuRh2", "space_group": "Fd-3m", "property": "relaxed structure and ground state", "method": {"name": "BEEF-vdW", "program": "VASP 6.6.1", "in_general": "The crystal is relaxed with density functional theory in VASP, a plane-wave PAW code, using BEEF-vdW, a nonlocal van der Waals functional that was trained on molecules, solids and surfaces, with spin. DFT starts from a learned potential's guess (PET-MAD or PET-OMat) where that lies near the starting structure, and from the starting structure too where the guess goes far. A few collinear magnetic orders are tried wherever a moment survives, and the relaxation keeps the starting symmetry unless such an order lowers it. All this is at 0 K, for perfectly ordered crystals, without zero-point energy, spin–orbit coupling or a Hubbard U. VASP gives the energies, forces and stresses, and our own optimiser moves the atoms and the cell, with the stress corrected for the finite cutoff."}, "structure": {"origin_choice": 2, "cell": {"a": 7.513}, "sites": [["Lu", "8a", 0.125, 0.125, 0.125], ["Rh", "16d", 0.5, 0.5, 0.5]], "relaxed_in": "BEEF-vdW", "starting_structure": "a measured one from the Crystallography Open Database", "before_relaxation": {"space_group": "Fd-3m", "origin_choice": 2, "cell": {"a": 7.416}, "sites": [["Lu", "8a", 0.125, 0.125, 0.125], ["Rh", "16d", 0.5, 0.5, 0.5]]}}, "values": {"volume_Å3_per_atom": 17.67, "density_g_per_cm3": 11.93, "formation_energy_eV_per_atom": -0.725, "band_gap_eV": 0.0, "magnetic_order": "none"}, "measured": ["Measured at an unlisted temperature: a = 7.416 Å (Transactions of the Metallurgical Society of AIME 236, 1509, 1966; COD 1537888). The relaxed volume is 4.0% larger."], "notes_on_the_results": {"notes": ["Relaxed LuRh₂: space group Fd-3m, 6 atoms in the primitive cell, 17.67 Å³ per atom, 11.93 g/cm³", "Neighbours: Lu has 12 Rh at 3.11 Å and 4 Lu at 3.25 Å. Rh has 6 Rh at 2.66 Å and 6 Lu at 3.11 Å [icosahedron].", "Formation energy: −0.725 eV per atom, from hcp Lu (space group P6_3/mmc) and fcc Rh (space group Fm-3m).", "Magnetism: no moments. No lower state came from starting with parallel spins.", "Band gap (BEEF-vdW): none, so it is a metal. The density of states at the Fermi level, averaged over about 0.1 eV, is 0.58 per eV per atom."]}, "run_times": {"this_calculation": ["VASP, BEEF-vdW single point, 4 runs (6 atoms): from 25 s (6×6×6 k-mesh, light settings) to 75 s (6×6×6 k-mesh, spin-polarised, light settings) on 16 vCPUs, summing to 2.8 min.", "The learned potential PET-OMat, finite-difference Hessian to precondition DFT's relaxation (6 atoms): 8 s on 4 vCPUs (Intel Xeon).", "VASP, BEEF-vdW relaxation (6 atoms, 6×6×6 k-mesh, 3 steps): 2.8 min on 16 vCPUs (AMD EPYC).", "VASP, BEEF-vdW single point with band energies (6 atoms, 432 k-points, bands at 45 k-points): 78 s on 16 vCPUs (Intel Xeon).", "Together these used 1.9 vCPU-hours."]}}